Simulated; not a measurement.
{"formula": "LuTaO4", "space_group": "I4_1/a", "property": "surface energy and band edges", "of": {"face": "(1 1 2)", "termination": "O, with 2 O at 1.11 Å beneath it as cut"}, "method": {"name": "r²SCAN on a slab, with HSE06 for the band edges that are marked so", "program": "dft", "known_error": "In our tests on ten faces, ionisation energies were on average 0.4 eV off in HSE06 and 0.8 in r²SCAN, and up to 1.1 and 1.7 too low (MgO), and seven faces' affinities 0.3 and 0.4 eV off on average, and up to 0.9 and 1.2; the surface energy is untested."}, "notes": ["The band edges are the crystal's own, and leave out the face's states in the gap.", "The cut isn't flat, but goes round some atoms.", "The cut breaks 16.9 Lu–O (2.29 to 2.34 Å) bonds per nm², for the two new faces together.", "The slab is bare and stoichiometric. A learned potential (PET-OMat) chose its cut and starting positions, from which r²SCAN relaxed it, with its middle held. A reconstruction may have been missed.", "The values leave out spin–orbit coupling.", "The remaining notes are on the crystal's structure and ground state.", "In a wide-gap oxide of Ti, V, Nb, Ta, Mo or W, the gap in r²SCAN is typically 0 to 15% below the measured edge of absorption, by our tests."], "structure": {"origin_choice": 2, "cell": {"a": 5.134, "c": 10.794}, "sites": [["Lu", "4a", 0, 0.25, 0.125], ["Ta", "4b", 0, 0.25, 0.625], ["O", "16f", 0.1848, 0.0007, 0.2834]], "relaxed_in": "r²SCAN", "starting_structure": "a guess, made by putting other elements into another crystal's structure, and relaxing or resizing it with learned potentials", "slab": {"atoms": 72, "thickness_A": 18.1, "surface_cell": {"a": 6.5, "b": 7.26, "gamma": 90.0}}}, "values": {"surface_energy_J_per_m2": 1.28, "ionisation_energy_eV": 7.96, "electron_affinity_eV": 3.08, "ionisation_energy_hse06_eV": 8.71, "electron_affinity_hse06_eV": 2.67, "gap_at_face_eV": 4.39, "filled_surface_states_above_valence_top_eV": 0.37, "empty_surface_states_below_conduction_bottom_eV": 0.11, "tensile_surface_stress_averaged_over_directions_N_per_m": 1.6, "outer_atoms_move_out_from_slab_middle_A": {"O": -0.1}}, "ground_state": {"method": "r²SCAN", "program": "dft", "energy_above_hull_meV_per_atom": 14, "magnetic_order": "none"}, "notes_on_the_results": {"notes": ["Another cut of this face gives 1.36 J/m².", "The remaining notes are on the crystal's structure and ground state.", "The crystal lies 14 meV per atom above another structure of this formula, one from the Materials Project in space group P2/c."]}, "run_times": {"this_property": ["The learned potential PET-OMat, first guess at the structure, which DFT may not use (12 atoms): 7 s on 4 vCPUs (AMD EPYC).", "The learned potential PET-OMat, screening and relaxations of candidate slabs, 3 runs (at most 128 atoms): from 2.0 min (1 face) to 15 min (13 faces) on 16 vCPUs (AMD EPYC), summing to 22 min.", "r²SCAN relaxation in a fixed cell, 8 runs (cell with vacuum): from 12 s (24 atoms, 16 k-points, 6 steps) to 56 s (60 atoms, 12 k-points, 7 steps) on 16 vCPUs (AMD EPYC), summing to 4.6 min.", "r²SCAN single point, 9 runs: from 9 s (12 atoms, 96 k-points) to 43 s (36 atoms, 16 k-points, cell with vacuum) on 4 vCPUs (AMD EPYC), summing to 3.4 min.", "r²SCAN single point, 6 runs (cell with vacuum): from 15 s (36 atoms, 16 k-points) to 40 s (60 atoms, 16 k-points) on 16 vCPUs (AMD EPYC), summing to 2.8 min.", "r²SCAN single point with band energies, 4 runs (cell with vacuum): from 28 s (36 atoms, 16 k-points, bands at 38 k-points) to 79 s (72 atoms, 12 k-points, bands at 20 k-points) on 16 vCPUs (AMD EPYC), summing to 3.8 min.", "r²SCAN single point with band energies, 2 runs (12 atoms, bands at 1 k-point): 6 s (32 k-points) and 8 s (4×4×4 k-mesh) on 4 vCPUs (AMD EPYC).", "HSE06 single point with band energies (12 atoms, 32 k-points, bands at 2 k-points): 10 s on 16 vCPUs (AMD EPYC).", "HSE06 single point, 4 runs (cell with vacuum): from 25 s (24 atoms, 9 k-points) to 54 s (48 atoms, 4 k-points) on 16 vCPUs (AMD EPYC), summing to 2.9 min.", "Together these used 9.9 vCPU-hours.", "These runs were for 4 cuts of its faces together."]}}